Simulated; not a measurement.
{"formula": "Ag2HgGeTe2Se2", "space_group": "C2", "property": "surface energy and band edges", "of": {"face": "(1 1 0)", "terminations": ["half a plane of Hg, with Se at 1.11 Å beneath it as cut", "half a plane of Hg, with Te at 0.48 Å beneath it as cut"]}, "method": {"name": "r²SCAN+rVV10 on a slab, with HSE06 for the band edges that are marked so", "program": "dft", "known_error": "In our tests on ten faces, ionisation energies were on average 0.4 eV off in HSE06 and 0.8 in r²SCAN, and up to 1.1 and 1.7 too low (MgO), and seven faces' affinities 0.3 and 0.4 eV off on average, and up to 0.9 and 1.2; the surface energy is untested."}, "notes": ["The cut leaves half of one plane on each side, and a face that ends in a whole plane can have very different values.", "The cut breaks 2.4 Ag–Se (2.58 Å), 2.4 Ag–Te (2.83 Å), 2.4 Hg–Se (2.80 Å) and 2.4 Hg–Te (2.79 Å) bonds per nm², for the two new faces together.", "The slab's two sides differ, so its energy and stress are their means, and any pair of numbers is in the order of the terminations.", "The slab is bare and stoichiometric. A learned potential (PET-OMat) chose its cut and starting positions, from which r²SCAN+rVV10 relaxed it, with its middle held. A reconstruction may have been missed.", "The remaining notes are on the crystal's structure and ground state.", "The ground state's two gaps alone don't show whether spin–orbit coupling has inverted the bands.", "r²SCAN+rVV10 puts Cu's and Ag's filled d levels too high, so such a compound's gap is typically 0.6 to 1.1 eV too narrow, and can close."], "caution": "Some of these results are doubtful; see the notes after them.", "structure": {"cell": {"a": 13.499, "b": 6.108, "c": 6.079, "beta": 115.28}, "sites": [["Ag", "4c", 0.2451, 0, 0.2891], ["Hg", "2a", 0, 0.4065, 0], ["Ge", "2b", 0, 0.9214, 0.5], ["Te", "4c", 0.1357, 0.1824, 0.8364], ["Se", "4c", 0.1112, 0.7208, 0.3556]], "relaxed_in": "r²SCAN+rVV10", "starting_structure": "a calculated one from the Open Quantum Materials Database", "slab": {"atoms": 64, "thickness_A": 21.8, "surface_cell": {"a": 7.41, "b": 11.52, "gamma": 103.5}}}, "values": {"mean_surface_energy_J_per_m2": 0.37, "ionisation_energy_eV": [5.05, 5.08], "electron_affinity_eV": [4.82, 4.86], "ionisation_energy_hse06_eV": [5.27, 5.41], "electron_affinity_hse06_eV": [4.7, 4.83], "mean_tensile_surface_stress_averaged_over_directions_N_per_m": 0.0, "outer_atoms_move_out_from_slab_middle_A": [{"Hg": -1.57}, {"Hg": -0.97}]}, "ground_state": {"method": "r²SCAN+rVV10", "program": "dft", "energy_above_hull_meV_per_atom": 32, "magnetic_order": "none"}, "notes_on_the_results": {"notes": ["Relaxing moves Hg atoms by up to 1.7 Å, so the values are of a face that has rearranged, and may no longer end as it was cut.", "The values leave out spin–orbit coupling, which takes the crystal's gap from 0.23 to 0.13 eV, and can move both band edges. If it inverts the bands, the real face may have states that cross the gap.", "The remaining notes are on the crystal's structure and ground state.", "The crystal's relaxation moved far from the starting structure."]}, "run_times": {"this_property": ["The learned potential PET-OMat, first guess at the structure, which DFT may not use (8 atoms): 9 s on 4 vCPUs (Intel Xeon).", "The learned potential PET-OMat, screening and relaxations of candidate slabs, 3 runs (at most 128 atoms): from 62 s (1 face) to 3.3 min (15 faces) on 16 vCPUs, summing to 5.5 min.", "r²SCAN+rVV10 relaxation in a fixed cell (24 atoms, 16 k-points, cell with vacuum, 7 steps): 4.8 min on 4 vCPUs (Intel Xeon Platinum 8124M).", "r²SCAN+rVV10 relaxation in a fixed cell, 7 runs (cell with vacuum): from 44 s (32 atoms, 16 k-points, 6 steps) to 3.9 min (48 atoms, 8 k-points, 16 steps) on 16 vCPUs (AMD EPYC), summing to 16 min.", "r²SCAN+rVV10 relaxation in a fixed cell (48 atoms, 6 k-points, cell with vacuum, 8 steps): 8 s on one H100 GPU.", "r²SCAN+rVV10 single point, 20 runs: from 17 s (24 atoms, 25 k-points, cell with vacuum) to 6.8 min (64 atoms, 40 k-points, cell with vacuum) on 16 vCPUs (AMD EPYC), summing to 38 min.", "r²SCAN+rVV10 single point, 6 runs: from 28 s (8 atoms, 150 k-points) to 5.2 min (48 atoms, 12 k-points, cell with vacuum) on 4 vCPUs, summing to 13 min.", "r²SCAN+rVV10 single point with band energies, 4 runs (cell with vacuum): from 55 s (32 atoms, 25 k-points, bands at 16 k-points) to 4.1 min (64 atoms, 12 k-points, bands at 17 k-points) on 16 vCPUs (AMD EPYC), summing to 12 min.", "r²SCAN+rVV10 single point with band energies (8 atoms, 75 k-points, bands at 1 k-point): 14 s on 4 vCPUs (AMD EPYC).", "HSE06 single point with band energies, 2 runs (8 atoms, 75 k-points): 35 s (bands at 3 k-points) and 54 s (bands at 5 k-points) on 16 vCPUs.", "HSE06 single point (8 atoms, 75 k-points): 2.5 min on 16 vCPUs (Intel Xeon Platinum 8259CL).", "HSE06 single point, 3 runs (cell with vacuum): from 84 s (24 atoms, 9 k-points) to 7.7 min (48 atoms, 6 k-points) on 16 vCPUs (AMD EPYC), summing to 15 min.", "Together these used 25 vCPU-hours and 8 s of an H100.", "These runs were for 5 cuts of its faces together."]}}